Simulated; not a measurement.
{"material": "amorphous SiO₂/largely crystalline HfO₂ with an oxide layer of 50% Be and 50% Sn", "family": "dipole layers between amorphous silica and largely crystalline hafnia", "design": {"dopant": "Sn", "codopant": "Be", "share": 50}, "added_cations_1e14_per_cm2": {"Be": 3.63, "Sn": 3.63}, "method": "Learned potentials made this structure. NEP89 quenched the two films, and PET-MAD relaxed them, and then, with every mass set to 25 u, melted the middle of the stack at 5000 K, held it at 3200 K for 4.5 ps, cooled it to 1400 K in 9 ps and then to 100 K, and relaxed it. r²SCAN at 500 eV (PAW, Γ point, dipole correction) then relaxed it for up to 12 steps, towards 0.12 eV/Å. Atoms tagged 0 stayed where the potentials put them, and those tagged 2 moved as one body. The undoped stacks' and crystalline oxides' values were calculated beforehand in the DFT code, with the same PAW files. A threshold shift is the vacuum step of a blank, which is the same stack with a layer of HfO₂, less this stack's.", "check_against_measurements": "This method missed its check: for six elements, differences between mean shifts were 0.32 V off, where 0.25 was allowed and predicting no change gives 0.44. That supports a large change's direction, and not its size. The other quantities are unchecked. No measured shift was compared for Be. No measured shift was compared for Sn.", "limits": "There is no silicon channel, gate metal or fixed charge, and the layer was put at the interface by hand. The potentials have no explicit long-range electrostatics. PET-MAD's energies favour large dipoles more than r²SCAN's do, so it probably exaggerates differences between layers. The slab's free faces can set its gap. The melt's height is fixed by an assumed volume for each oxide, which the added thickness mostly repeats.", "note": "This is one small glass. Its step scatters from glass to glass by 0.6 to 1.2 V, depending on the layer, so only the mean of many is a prediction. A state's shares are as the DFT code divides it among the atoms, and another division would give other shares.", "zero_of_the_shifts": "The blank only adds HfO₂ to HfO₂, which should shift nothing, yet its vacuum step lies 0.26 ± 0.05 V from that of the stack with no layer, for an unknown cause. So the zero of these shifts is unsure by about that much, and those from the blank were mostly more negative than the measured ones.", "threshold_shift_of_all_cells_V": {"mean": -0.002, "standard_error": 0.074, "cells": 120, "mean_from_the_stack_with_no_layer": 0.257}, "r2SCAN": {"vacuum_step_hafnia_less_silica_eV": -2.092, "slab_gap_eV": 3.514, "highest_filled_state_shares": {"O": 0.96, "Si": 0.01, "Hf": 0.0, "Sn": 0.03, "Be": 0.01}, "lowest_empty_state_shares": {"O": 0.55, "Si": 0.03, "Hf": 0.08, "Sn": 0.32, "Be": 0.02}, "threshold_shift_V": 0.592, "largest_force_left_eV_per_angstrom": 0.088, "dopants": {"Be": {"effective_coordination_number": 3.6, "oxygen_bond_angstrom": 1.615, "share_of_its_oxygens_on_Si": 0.43, "share_of_its_oxygens_on_Hf": 0.64}, "Sn": {"effective_coordination_number": 5.39, "oxygen_bond_angstrom": 2.077, "share_of_its_oxygens_on_Si": 0.45, "share_of_its_oxygens_on_Hf": 0.5}}, "Si_O_Si_bridges": 41, "oxygens_on_one_Si": 14, "O_O_bonds": 0}, "structure_from_the_learned_potentials": {"cell_angstrom": [10.5, 10.5, 28.0], "elements": "O Si O O O O Si O O O Si O O O Si O O Si O Si O Si O O O Si O Si Si O Si Si O O O O Si O O O O O Si O O O O O Si Si Si Si O O O O O O O O Si O O Si Si Si O O Si O Si O O Hf O Hf Hf Hf Hf O Hf O Hf Hf O O Hf O Hf O Hf O Hf O O Hf O O O Hf O Hf O O O O O O O O O O Hf O O O O O O O O O O O Hf Hf Hf O Hf O O Hf O O O O Hf O Hf O Hf O O O Sn Be Sn O O Sn O Be O Be O O O O Sn O O Be O O", "tags": "01010000100110100100010101110100001000111101111011010101101111101001001111221122122112121211222211111221222112212122211112221221111212111222212111111111111111111111", "positions_angstrom": [[2.121, 7.28, 5.137], [6.384, 8.582, 9.9], [10.264, 1.556, 7.872], [2.514, 0.674, 13.988], [2.691, 8.242, 7.627], [8.355, 8.876, 6.692], [4.831, 10.38, 6.021], [0.05, 10.174, 5.912], [8.609, 2.074, 11.385], [6.27, 8.581, 8.26], [0.687, 0.964, 6.649], [2.668, 9.713, 11.719], [1.39, 2.531, 9.829], [10.127, 7.461, 5.508], [2.418, 9.683, 13.324], [0.096, 8.623, 7.924], [5.405, 4.219, 6.287], [5.177, 5.983, 10.058], [1.073, 3.748, 7.477], [0.381, 2.865, 8.632], [3.674, 9.359, 5.443], [9.139, 3.564, 10.955], [3.021, 3.514, 5.614], [7.586, 9.156, 10.817], [0.8, 4.905, 5.153], [2.503, 2.29, 13.776], [6.848, 6.566, 13.083], [5.776, 0.187, 13.527], [0.868, 6.426, 5.721], [5.491, 4.877, 11.219], [1.425, 3.586, 5.902], [3.498, 0.993, 8.244], [4.831, 1.484, 5.547], [4.603, 10.494, 7.613], [9.046, 0.02, 13.079], [6.742, 6.724, 6.53], [9.913, 8.779, 6.462], [4.023, 2.496, 7.846], [3.506, 0.811, 9.842], [2.235, 4.813, 10.655], [10.312, 0.464, 15.328], [6.354, 4.331, 13.691], [6.857, 8.356, 6.774], [3.804, 6.732, 10.43], [1.895, 6.732, 12.422], [9.559, 3.574, 9.368], [6.398, 7.008, 10.292], [1.055, 6.288, 7.34], [2.275, 6.424, 10.893], [6.712, 5.124, 12.27], [1.317, 7.613, 8.23], [0.679, 1.673, 15.896], [0.813, 2.128, 5.499], [1.323, 2.712, 14.826], [2.126, 0.716, 7.391], [4.813, 0.501, 12.258], [2.188, 2.586, 12.242], [6.137, 9.443, 5.778], [6.871, 1.466, 13.39], [1.378, 7.234, 9.793], [4.004, 10.31, 11.014], [0.032, 3.926, 11.708], [3.862, 3.049, 14.097], [5.452, 5.758, 6.9], [8.494, 1.544, 12.922], [3.242, 7.932, 6.109], [4.287, 6.706, 6.294], [4.979, 9.241, 10.355], [4.372, 2.923, 6.303], [5.309, 5.519, 8.507], [1.485, 3.491, 11.14], [8.041, 4.629, 11.493], [3.947, 1.726, 18.735], [7.723, 5.917, 17.63], [2.638, 3.374, 20.842], [4.388, 4.788, 21.328], [4.418, 5.133, 17.206], [9.67, 3.449, 18.761], [4.388, 10.035, 21.341], [6.142, 5.9, 21.047], [6.208, 9.084, 18.269], [9.637, 3.37, 20.846], [0.888, 4.785, 21.328], [2.593, 8.478, 18.707], [2.44, 4.423, 17.073], [2.638, 0.648, 21.045], [9.748, 8.865, 18.721], [4.387, 8.661, 22.813], [5.667, 2.765, 14.846], [7.884, 3.412, 22.8], [4.096, 0.509, 16.984], [7.51, 2.613, 15.86], [9.639, 2.119, 22.429], [2.637, 8.622, 20.858], [4.384, 3.416, 22.798], [0.889, 10.034, 21.341], [5.114, 0.759, 14.952], [8.205, 4.874, 19.282], [4.356, 9.597, 19.078], [0.991, 5.868, 16.967], [0.817, 7.417, 18.335], [7.89, 4.786, 21.331], [0.888, 6.22, 22.858], [10.497, 5.453, 14.967], [4.389, 0.977, 22.858], [6.135, 3.376, 20.844], [6.136, 8.623, 20.858], [1.849, 1.376, 17.055], [9.627, 4.918, 17.223], [0.889, 0.976, 22.859], [0.891, 3.414, 22.798], [6.082, 0.842, 17.72], [2.638, 7.367, 22.437], [0.906, 4.624, 19.148], [7.894, 6.22, 22.861], [9.638, 0.643, 21.05], [6.14, 0.648, 21.047], [2.674, 9.443, 16.953], [9.558, 7.254, 12.327], [6.285, 4.458, 17.652], [1.097, 9.86, 19.226], [9.639, 5.898, 21.043], [9.636, 8.619, 20.856], [4.388, 6.221, 22.857], [5.837, 2.735, 18.669], [7.887, 10.033, 21.343], [6.138, 2.124, 22.428], [1.789, 7.05, 15.466], [2.42, 3.104, 18.735], [9.872, 0.157, 17.823], [3.595, 8.809, 14.0], [2.639, 2.124, 22.427], [5.057, 9.163, 16.555], [2.637, 5.9, 21.042], [3.371, 6.878, 17.631], [9.172, 2.728, 13.799], [8.18, 1.025, 17.006], [7.888, 0.974, 22.863], [9.64, 7.366, 22.437], [0.888, 8.661, 22.813], [6.14, 7.369, 22.438], [6.236, 7.132, 18.105], [7.884, 8.66, 22.814], [7.918, 9.642, 19.243], [9.03, 4.035, 15.287], [8.547, 8.555, 16.039], [3.692, 7.891, 15.727], [7.638, 5.556, 15.577], [9.234, 8.47, 14.672], [8.041, 8.436, 12.677], [4.72, 2.924, 16.655], [0.773, 0.711, 18.347], [0.714, 2.064, 19.134], [10.049, 9.891, 14.222], [9.984, 2.559, 16.68], [7.625, 9.665, 16.553], [4.232, 4.333, 19.128], [4.977, 6.195, 15.482], [0.429, 7.109, 13.754], [7.944, 2.264, 18.643], [8.913, 7.646, 17.31], [6.408, 5.86, 14.564], [6.483, 9.274, 13.595], [0.924, 9.146, 13.661]]}, "structure_after_r2SCAN": {"cell_angstrom": [10.5, 10.5, 28.0], "elements": "O Si O O O O Si O O O Si O O O Si O O Si O Si O Si O O O Si O Si Si O Si Si O O O O Si O O O O O Si O O O O O Si Si Si Si O O O O O O O O Si O O Si Si Si O O Si O Si O O Hf O Hf Hf Hf Hf O Hf O Hf Hf O O Hf O Hf O Hf O Hf O O Hf O O O Hf O Hf O O O O O O O O O O Hf O O O O O O O O O O O Hf Hf Hf O Hf O O Hf O O O O Hf O Hf O Hf O O O Sn Be Sn O O Sn O Be O Be O O O O Sn O O Be O O", "tags": "01010000100110100100010101110100001000111101111011010101101111101001001111221122122112121211222211111221222112212122211112221221111212111222212111111111111111111111", "positions_angstrom": [[2.121, 7.28, 5.137], [6.479, 8.586, 9.869], [10.264, 1.556, 7.872], [2.693, 0.704, 13.898], [2.691, 8.242, 7.627], [8.355, 8.876, 6.692], [4.831, 10.38, 6.021], [0.05, 10.174, 5.912], [8.738, 2.106, 11.274], [6.27, 8.581, 8.26], [0.687, 0.964, 6.649], [2.795, 9.724, 11.653], [1.409, 2.504, 9.802], [10.127, 7.461, 5.508], [2.601, 9.705, 13.253], [0.096, 8.623, 7.924], [5.405, 4.219, 6.287], [5.245, 6.009, 10.038], [1.073, 3.748, 7.477], [0.381, 2.865, 8.632], [3.674, 9.359, 5.443], [9.253, 3.612, 10.897], [3.021, 3.514, 5.614], [7.73, 9.162, 10.712], [0.8, 4.905, 5.153], [2.714, 2.321, 13.652], [7.024, 6.604, 12.984], [5.956, 0.178, 13.412], [0.868, 6.426, 5.721], [5.575, 4.901, 11.191], [1.425, 3.586, 5.902], [3.498, 0.993, 8.244], [4.831, 1.484, 5.547], [4.603, 10.494, 7.613], [9.248, 0.012, 12.916], [6.742, 6.724, 6.53], [9.913, 8.779, 6.462], [4.023, 2.496, 7.846], [3.578, 0.845, 9.837], [2.344, 4.819, 10.529], [10.478, 0.493, 15.159], [6.561, 4.358, 13.591], [6.857, 8.356, 6.774], [3.893, 6.786, 10.406], [2.056, 6.679, 12.373], [9.607, 3.649, 9.313], [6.49, 7.013, 10.268], [1.055, 6.288, 7.34], [2.372, 6.423, 10.825], [6.842, 5.174, 12.17], [1.317, 7.613, 8.23], [0.915, 1.66, 15.725], [0.813, 2.128, 5.499], [1.524, 2.749, 14.685], [2.126, 0.716, 7.391], [4.951, 0.544, 12.196], [2.368, 2.631, 12.133], [6.137, 9.443, 5.778], [7.066, 1.447, 13.269], [1.421, 7.241, 9.79], [4.125, 10.34, 10.969], [0.156, 3.962, 11.642], [4.089, 3.044, 13.976], [5.452, 5.758, 6.9], [8.682, 1.532, 12.79], [3.242, 7.932, 6.109], [4.287, 6.706, 6.294], [5.104, 9.259, 10.363], [4.372, 2.923, 6.303], [5.309, 5.519, 8.507], [1.6, 3.512, 11.057], [8.161, 4.683, 11.397], [4.246, 1.728, 18.538], [8.021, 5.92, 17.452], [2.958, 3.37, 20.635], [4.708, 4.784, 21.121], [4.704, 5.136, 17.035], [9.968, 3.423, 18.566], [4.708, 10.031, 21.135], [6.462, 5.896, 20.841], [6.506, 9.086, 18.092], [9.956, 3.366, 20.639], [1.208, 4.782, 21.121], [2.891, 8.464, 18.531], [2.736, 4.43, 16.882], [2.957, 0.644, 20.839], [10.058, 8.872, 18.521], [4.706, 8.658, 22.606], [5.906, 2.772, 14.694], [8.204, 3.409, 22.594], [4.376, 0.479, 16.813], [7.76, 2.629, 15.714], [9.958, 2.116, 22.223], [2.957, 8.618, 20.651], [4.704, 3.412, 22.592], [1.209, 10.03, 21.135], [5.32, 0.76, 14.84], [8.517, 4.87, 19.087], [4.651, 9.605, 18.887], [1.264, 5.857, 16.82], [1.121, 7.417, 18.183], [8.21, 4.782, 21.125], [1.207, 6.216, 22.652], [10.742, 5.45, 14.804], [4.708, 0.973, 22.652], [6.455, 3.372, 20.637], [6.455, 8.619, 20.652], [2.106, 1.345, 16.852], [9.907, 4.89, 17.036], [1.208, 0.972, 22.653], [1.21, 3.41, 22.592], [6.378, 0.839, 17.526], [2.958, 7.363, 22.23], [1.204, 4.627, 18.936], [8.213, 6.216, 22.655], [9.958, 0.639, 20.844], [6.46, 0.644, 20.841], [2.953, 9.433, 16.777], [9.744, 7.259, 12.184], [6.587, 4.478, 17.464], [1.412, 9.872, 19.029], [9.959, 5.894, 20.837], [9.956, 8.616, 20.65], [4.708, 6.217, 22.65], [6.15, 2.739, 18.452], [8.206, 10.03, 21.137], [6.458, 2.12, 22.222], [2.04, 7.051, 15.347], [2.731, 3.1, 18.538], [10.172, 0.164, 17.646], [3.813, 8.849, 13.884], [2.959, 2.12, 22.221], [5.338, 9.133, 16.391], [2.956, 5.896, 20.836], [3.673, 6.873, 17.484], [9.373, 2.71, 13.66], [8.473, 1.014, 16.813], [8.208, 0.971, 22.656], [9.959, 7.362, 22.23], [1.208, 8.657, 22.606], [6.46, 7.365, 22.232], [6.555, 7.142, 17.943], [8.203, 8.656, 22.608], [8.232, 9.642, 19.046], [9.28, 4.04, 15.121], [8.806, 8.529, 15.885], [3.947, 7.88, 15.572], [7.921, 5.589, 15.403], [9.442, 8.463, 14.506], [8.229, 8.438, 12.534], [5.007, 2.97, 16.501], [1.076, 0.712, 18.156], [1.033, 2.063, 18.949], [10.242, 9.899, 14.067], [10.238, 2.545, 16.53], [7.91, 9.646, 16.394], [4.537, 4.339, 18.943], [5.245, 6.226, 15.324], [0.591, 7.123, 13.642], [8.242, 2.252, 18.459], [9.244, 7.63, 17.118], [6.648, 5.896, 14.451], [6.678, 9.276, 13.472], [1.122, 9.15, 13.593]]}, "run_times": ["melt and quench of 2 cells with the learned potential PET-MAD, 64 runs (164 atoms): 2,167 to 7,486 s each on 4 vCPUs (AMD EPYC, Intel Xeon).", "r²SCAN relaxation, 128 runs (164 atoms): 135 to 988 s each on 16 vCPUs (AMD EPYC, Intel Xeon).", "HSE06 single point, 4 runs (164 atoms): 730 to 1,393 s each on 16 vCPUs (AMD EPYC, Intel Xeon)."]}